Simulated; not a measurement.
{"formula": "Rb2ZrSiO5", "space_group": "Pnma", "property": "refractive index and optical absorption", "method": {"name": "r²SCAN by independent particles, moved to HSE06's gap, without excitons, local fields, phonons or spin–orbit coupling", "program": "dft", "known_error": "In our tests on 54 crystals with direct gaps over 1.2 eV, it missed the refractive index measured below the gap by 3% on average, while Abbe numbers were about a quarter too high, and absorption near the edge was often only half the measured."}, "notes": ["The remaining notes are on the crystal's structure and ground state.", "The gap in r²SCAN is typically 20 to 30% too narrow, by our tests."], "structure": {"cell": {"a": 12.488, "b": 5.81, "c": 7.189}, "sites": [["Rb", "4c", 0.0816, 0.25, 0.3096], ["Rb", "4c", 0.3066, 0.25, 0.5203], ["Zr", "4c", 0.0664, 0.25, 0.8269], ["Si", "4c", 0.3459, 0.25, 0.0277], ["O", "4a", 0, 0, 0], ["O", "4c", 0.2198, 0.25, 0.9613], ["O", "4c", 0.4273, 0.25, 0.8473], ["O", "8d", 0.1298, 0.5192, 0.6511]], "relaxed_in": "r²SCAN", "starting_structure": "a guess, made by putting other elements into another crystal's structure, and relaxing or resizing it with learned potentials"}, "values": {"refractive_index_at_long_wavelengths": 1.81, "electronic_permittivity": 3.26, "refractive_index_at_589_nm": 1.83, "refractive_index_at_589_nm_by_polarisation": {"along a": 1.83, "along b": 1.85, "along c": 1.83}, "birefringence_at_long_wavelengths": 0.018, "birefringence_at_589_nm": 0.02, "abbe_number": 42, "onset_of_direct_absorption_at_1_per_μm_eV": 5.36, "onset_above_band_gap_eV": 0.05, "onset_of_direct_absorption_at_10_per_μm_eV": 6.06, "direct_absorption_at_589_nm_per_μm": 0, "efficiency_of_an_ideal_solar_cell_0.5_μm_thick_by_direct_absorption_percent": 0.0}, "ground_state": {"method": "r²SCAN", "program": "dft", "energy_above_hull_meV_per_atom": 0, "magnetic_order": "none"}, "notes_on_the_results": {"notes": ["Every transition is moved up by 1.07 eV, which makes the least direct gap 5.32 eV, as in HSE06. That is also its band gap, to within 0.02 eV.", "The transition across r²SCAN's least direct gap, at Γ, is forbidden or nearly so: its Kane energy 2|p|²/m is under 0.01 eV. The first transition at that point whose mean Kane energy is 1 eV or more lies 0.73 eV higher.", "Some polarisation reaches 1 per μm at 5.34 eV, and at 5.80 eV all of them do, a spread of 0.46 eV. By axis, it is first reached at 5.75 eV along a, 5.34 eV along b and 5.80 eV along c.", "Up to 12 eV, the mean ε₂, smoothed by 0.1 eV, has 5 peaks, of which the lowest in energy and the most prominent are 0.30 at 5.5 eV, 4.2 at 6.5 eV, 3.3 at 7.3 eV and 3.7 at 10.9 eV.", "The onsets share the error of HSE06's gap. In our tests on crystals other than halides to which it gave 4 to 6 eV, HSE06 missed 14 measured band gaps by 0.4 eV on average, nearly always too narrow, and 28 edges of absorption by as much, either way."]}, "run_times": {"this_property": ["HSE06 single point with band energies (36 atoms, 18 k-points, bands at 9 k-points): 53 s on 16 vCPUs (Intel Xeon).", "r²SCAN single point with independent-particle optics (36 atoms, 36 k-points, 18-point k-mesh for the optics, 258 bands, k·p interpolation between the k-points): 3.6 min on 4 vCPUs (Intel Xeon).", "r²SCAN single point with independent-particle optics (36 atoms, 36 k-points, 1 k-point for the optics, 83 empty bands): 78 s on 4 vCPUs (Intel Xeon).", "Together these used 34 vCPU-minutes."]}}